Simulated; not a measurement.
{"formula": "Ca2InSi2", "space_group": "P4/mbm", "property": "relaxed structure and formation energy", "method": {"name": "r²SCAN", "program": "dft", "known_error": "On alloys and other crystals with few anions or none in our tests, it missed measured formation enthalpies by 0.05 eV per atom and volumes by 1.5% on average. Its competing phases and elements may have used any of our builds. Put on one zero, their energies agreed within 0.13 meV per atom in nine of ten, but about one magnetic run in fifty ended in another state."}, "notes": ["A learned potential took the relaxation's first steps, and DFT finished it. No distortion of lower symmetry was looked for, except any that an order of spins or orbitals brings, so the crystal may be unstable against one.", "The hull is built from a list of measured and predicted phases of these elements, in the same method. Most of those were relaxed by a learned potential and then loosely by DFT, which in a few left the potential's cell as it was.", "The states at the Fermi level are averaged over about 0.1 eV.", "The formation energy is relative to fcc Ca, tetragonal In and diamond Si.", "Our list of phases has no other structure of this formula, so none was compared."], "values": {"formation_energy_eV_per_atom": -0.494, "energy_above_hull_meV_per_atom": 58, "cohesive_energy_eV_per_atom": 3.67, "band_gap_eV": 0.0, "states_at_fermi_level_per_eV_per_atom": 0.32, "unenhanced_sommerfeld_coefficient_mJ_per_K2_per_mol_of_atoms": 0.76, "density_g_per_cm3": 3.61, "volume_Å3_per_atom": 23.14, "magnetic_order": "none", "dimensions_of_bonding": 3, "is_polar": false, "nearest_neighbours_Å": {"Si–Si": 2.36, "In–Si": 2.87, "Ca–Si": 3.09}, "neighbours": {"Ca": "6 Si (2 at 3.09 and 4 at 3.11 Å), 4 In at 3.47 Å and 5 Ca (1 at 3.56 and 4 at 3.73 Å)", "In": "4 Si at 2.87 Å and 8 Ca at 3.47 Å", "Si": "1 Si at 2.36 Å, 2 In at 2.87 Å and 6 Ca (2 at 3.09 and 4 at 3.11 Å)"}, "lowest_mixture_of_other_formulas": [{"formula": "Ca3Si4", "space_group": "P6_3/m", "share_of_atoms": 0.7, "formation_energy_eV_per_atom": -0.534, "structure_is_from": "the Materials Project"}, {"formula": "CaIn2", "space_group": "P6_3/mmc", "share_of_atoms": 0.3, "formation_energy_eV_per_atom": -0.594, "structure_is_from": "the Materials Project"}], "energy_above_that_mixture_meV_per_atom": 58}, "structure": {"cell": {"a": 7.149, "c": 4.527}, "sites": [["Ca", "4g", 0.176, 0.676, 0], ["In", "2b", 0, 0, 0.5], ["Si", "4h", 0.3835, 0.8835, 0.5]], "relaxed_in": "r²SCAN", "before_relaxation": {"source": "a calculated one from the Alexandria database", "space_group": "P4/mbm", "cell": {"a": 7.19, "c": 4.514}, "sites": [["Ca", "4g", 0.1759, 0.6759, 0], ["In", "2b", 0, 0, 0.5], ["Si", "4h", 0.383, 0.883, 0.5]]}}, "notes_on_the_results": {"notes": ["No moments survive from a start with parallel spins."]}, "run_times": {"relaxation_and_ground_state": ["The learned potential PET-MAD, first guess at the structure, which DFT may not use (10 atoms): 13 s on 4 vCPUs (AMD EPYC).", "r²SCAN single point, 4 runs (10 atoms): from 10 s (48 k-points, spin-polarised) to 30 s (384 k-points) on 4 vCPUs (Intel Xeon), summing to 76 s.", "r²SCAN relaxation (10 atoms, 160 k-points, 5 steps): 17 s on 4 vCPUs (Intel Xeon).", "r²SCAN single point with band energies (10 atoms, 192 k-points, bands at 118 k-points): 5 s on 16 vCPUs (AMD EPYC).", "Together these used 8.4 vCPU-minutes."]}}